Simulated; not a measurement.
{"formula": "BaOsCl6", "space_group": "R-3m", "property": "effective masses", "method": {"name": "r²SCAN+rVV10 without spin–orbit coupling or phonons, as the bare bands' conductivity masses, averaged over each edge's carriers at 300 K", "program": "The DFT code and BoltzTraP2 26.3.1"}, "notes": ["A carrier's mass is the harmonic mean over directions.", "The distance to the next band is the least at one k-point, among the states within 0.1 eV of the edge.", "The moments are held in their order, which a real crystal may have lost at 300 K. Another order, even of nearly the same energy, can halve or double a heavy mass.", "The remaining notes are on the crystal's structure and ground state.", "Without a U, the gap in r²SCAN+rVV10 of a compound with moments on an open d shell can be several times too narrow.", "With spin–orbit coupling a gap in r²SCAN+rVV10 is usually too narrow, so it needn't be nearer the real one than the gap without.", "The magnetic orders were compared without spin–orbit coupling, which is strong on Os, and can change which is lowest.", "r²SCAN+rVV10 can choose the wrong magnetic order, or give one to a crystal that really has none."], "caution": "Some of these results are doubtful; see the notes after them.", "values": {"electron_mass_mₑ": 7.4, "electron_masses_by_direction_mₑ": {"in the ab plane": 7.9, "along c": 6.5}, "electron_density_of_states_mass_mₑ": 10, "effective_density_of_conduction_states_at_300_K_per_cm3": 8e+20, "distance_to_the_next_conduction_band_of_its_spin_eV": 0.0, "hole_mass_mₑ": 37, "hole_masses_by_direction_mₑ": {"in the ab plane": 44, "along c": 28}, "hole_density_of_states_mass_mₑ": 21, "effective_density_of_valence_states_at_300_K_per_cm3": 2.5e+21, "distance_to_the_next_valence_band_of_its_spin_eV": 0.46}, "structure": {"cell": {"a": 9.256, "c": 8.154}, "sites": [["Ba", "3a", 0, 0, 0], ["Os", "3b", 0, 0, 0.5], ["Cl", "18h", 0.1171, 0.8829, 0.669]], "relaxed_in": "r²SCAN+rVV10", "starting_structure": "a calculated one, made by putting other elements into a structure from the Materials Project or the Crystallography Open Database and relaxing it with the learned potential PET-OMat"}, "ground_state": {"method": "r²SCAN+rVV10", "program": "dft", "energy_above_hull_meV_per_atom": 19, "magnetic_order": "antiferromagnetic"}, "notes_on_the_results": {"notes": ["Spin–orbit coupling, which is left out, takes much of r²SCAN+rVV10's gap, so the real masses may be far from these, and even several times lighter.", "The gap of these bands, 0.57 eV, is well under HSE06's, 1.70, so their edges may be other states than the real ones, or have other shapes.", "The magnetic cell is twice as large as the crystal's primitive cell. That folds the bands, so the next band can be the same one, brought from another wavevector.", "The remaining notes are on the crystal's structure and ground state.", "The crystal's strongest bonds, judged by their lengths, formed chains before its relaxation, and now form a three-dimensional network.", "By the formula's charges, its Os has four 5d electrons, and in an octahedron spin–orbit coupling usually leaves such an ion with no moment (J = 0). So the real crystal may well have no moments on Os, and no order of them. In our tests K₂OsBr₆ and Ba₂YIrO₆ kept their moments even with the coupling, though both are really non-magnetic (Warzanowski et al., doi:10.1103/PhysRevB.108.125120, 2023; and Hammerath et al., arXiv:1707.06027, 2017)."], "on_the_method": {"known_error": "We have no test on magnets or on bands as narrow as its electrons' and holes', whose masses depend strongly on the functional, and whose real carriers often hop as small polarons."}}, "run_times": {"this_property": ["r²SCAN+rVV10 single point with band energies, 6 runs (16 atoms, 5×5×5 k-mesh, spin-polarised): from 6 s (bands at 1 k-point) to 1.8 min (bands at 320 k-points) on 16 vCPUs, summing to 4.0 min.", "BoltzTraP2, band interpolation and Boltzmann transport (16 atoms, 8 bands, 184 irreducible k-points): 4 s on 4 vCPUs (Intel Xeon).", "Together these used 65 vCPU-minutes."]}}